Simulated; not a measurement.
{"title": "Diffusion of Pt through Pd₂Si, by Pd vacancies", "series": ["Guests in Pd₂Si, on the Pd site", "Pt in silicides, on a metal's site"], "method": "Plane-wave PAW DFT in our DFT code, in a neutral periodic cell of the ideal crystal, of fixed size, at 0 K, with no zero-point energy or spin–orbit coupling. The learned potential PET-OMat-S 1.0 proposed starting structures, and gives none of the values. r²SCAN relaxed them with quicker settings: a 2×2×2 k-mesh, a smearing of 0.2 eV, coarser grids, larger cores for a host's late metals, and plane waves that fade out around 390 eV. r²SCAN's energies are single points at those structures, on a 6×6×5 mesh (interpolated from a coarser one) with that cutoff at 570 eV and a search for lower electronic and magnetic states, and are extrapolated from a smearing of 0.1 eV to none. PBEsol, RPBE and optB86b-vdW gave single points on the coarse mesh, with spin only where r²SCAN has moments and with those structures stretched to each one's own lattice, and take r²SCAN's correction for the mesh.", "search": "The potential found 20 forms and tried 94 paths between them. r²SCAN then made 19 relaxations, screened the saddles that could matter by single points, and made 13 climbing-image elastic bands, from bent starts. No saddle's vibrations were calculated. The search allows one vacancy, within 5.1 Å of the guest, and at most one host atom on a wrong site, so it leaves out clusters of vacancies. This is diffusion through the perfect lattice, while in a real film grain boundaries are often much faster.", "definitions": "The migration barrier is the highest saddle of the lowest path found on which the guest can travel without end, over the defect's lowest form. The pair has to travel as a whole, so the vacancy must also get round the guest, or leave it and come back. A binding energy is positive where the two attract. The activation energies are the highest saddle over the lone guest on its site, with and without the cost of making the vacancy, and hold at low temperature while few guests are paired. But where a vacancy costs less than the binding energy, most guests on these sites are paired in equilibrium, so the one with equilibrium vacancies counts from the pair, and equals the migration barrier. Clusters aren't allowed for. A guest that prefers another sort of site has to pay that difference too. A removed host atom goes to a reservoir at either of two limits. Each is where the host meets that pure element (face-centred cubic Pd; diamond-cubic Si) or, if that comes first, where the other element's vacancies cost nothing. Each method has its own limits, which are named as in r²SCAN. These are outer bounds, which ignore antisites, the host's other compounds and any that the guest would form. A relaxation volume is by how much the defect would swell the crystal at a fixed shape (which the bulk modulus also assumes), and directions are on the conventional cell's three axes.", "known_errors": "Against measurements, the main method's activation energies with equilibrium vacancies, taken at a pure element's chemical potential or midway between the two and not at these records' narrower limits, were 51% off on average (2.25 eV, and at worst 101% too high, for Mo in MoSi₂) for 10 cases in TiC, ZrC, NbC, NiAl, MoSi₂, TiSi₂, CoSi₂ and TiN, and 9 were too high. That misses our mark for the values. The other functionals erred alike. The cell's size and the search's limits explain a part. The rest, which wasn't tested, is probably that real samples are off stoichiometry, and diffuse by clusters of defects or along boundaries. So diffusion in a real film may be many decades faster. The barrier wasn't checked apart from the other terms. In tests, a final mesh 1.6 times as dense moved 9 barriers by 0.01 eV on average (0.4% of their size, and 0.03 eV at most), and 21 vacancies' formation energies by 0.03 eV on average (1.4% of their size, and 0.13 eV at most). Cells of twice the size moved 14 barriers by 0.09 eV on average (3.0% of their size, and 0.39 eV at most), and 12 vacancies' formation energies by 0.07 eV on average (2.3% of their size, and 0.29 eV at most). VASP in our DFT code's place moved 7 barriers by 0.01 eV on average (0.3% of their size, and 0.02 eV at most), and 4 vacancies' formation energies by 0.01 eV on average (0.3% of their size, and 0.02 eV at most). The search can miss a lower path or form. Of 53 routes that a test searched again, twice as hard and with other potentials, 4 ended with a saddle or a resting form over 0.1 eV lower, and 2 with one that much higher, by up to 23% of the barrier. Binding energies are less sure in proportion. The denser mesh moved 7 of them by 0.03 eV on average (9% of their size, and 0.06 eV at most), and the larger cells moved 10 by 0.04 eV (10%, and 0.14 eV at most).", "host": {"name": "Pd₂Si", "structure": "Fe₂P type", "space_group": "P-62m (189)", "r²SCAN lattice constants, Å": [6.468, 6.468, 3.505], "r²SCAN bulk modulus, GPa": 194, "supercell": "108 sites, at least 11.2 Å from their images", "formation energy, eV per atom": {"r²SCAN": -0.69, "PBEsol": -0.76, "RPBE": -0.66, "optB86b-vdW": -0.67}, "r²SCAN mean Bader charges, e": {"Pd": -0.38, "Si": 0.77}, "r²SCAN chemical potentials, in eV from the pure elements'": {"Pd-rich": {"Pd": 0.0, "Si": -2.08}, "Si-rich": {"Pd": -1.04, "Si": 0.0}}}, "values": {"migration barrier, eV": {"r²SCAN": 1.07, "PBEsol": 1.32, "RPBE": 0.96, "optB86b-vdW": 1.14}, "vacancy's formation energy, eV": {"against pure Pd": {"r²SCAN": 1.57, "PBEsol": 1.71, "RPBE": 1.44, "optB86b-vdW": 1.64}, "Pd-rich": {"r²SCAN": 1.57, "PBEsol": 1.71, "RPBE": 1.44, "optB86b-vdW": 1.64}, "Si-rich": {"r²SCAN": 0.54, "PBEsol": 0.57, "RPBE": 0.45}}, "activation energy with equilibrium vacancies, eV": {"Pd-rich": {"r²SCAN": 2.55, "PBEsol": 2.92, "RPBE": 2.32, "optB86b-vdW": 2.63}, "Si-rich": {"r²SCAN": 1.51, "PBEsol": 1.77, "RPBE": 1.33, "optB86b-vdW": 1.62}}, "binding energy of the lowest pair, eV": {"r²SCAN": 0.1, "PBEsol": 0.11, "RPBE": 0.08, "optB86b-vdW": 0.15}, "activation energy at a fixed concentration of vacancies, eV": {"r²SCAN": 0.97, "PBEsol": 1.21, "RPBE": 0.88, "optB86b-vdW": 1.0}, "the path's highest hop that moves the guest": {"in which": "the guest moves 2.63 Å", "its top over the lowest pair, eV": {"r²SCAN": 1.05, "PBEsol": 1.06, "RPBE": 0.93, "optB86b-vdW": 1.0}}, "directions": "That barrier is for travel along [0 0 1] or any equivalent. A vacancy that goes further than 5.1 Å from the guest wasn't tried, and might open more directions at that barrier.", "migration barrier in all three dimensions (an upper bound), eV": {"r²SCAN": 1.3, "PBEsol": 1.49, "RPBE": 1.16, "optB86b-vdW": 1.39}}, "rates": {"about": "Each is log₁₀ of a rate in s⁻¹, as ν exp(−E/kT) with that functional's energy. ν is 2.3 THz, the frequency in a sine-shaped well of the limiting hop's r²SCAN height, length and mass. That leaves out the entropy and the number of equivalent hops, which can add two or more decades, and an error of 0.1 eV is 0.75 decades at 400 °C.", "one pair's passages over the highest saddle": {"100 °C": {"r²SCAN": -2.1, "PBEsol": -5.4, "RPBE": -0.6, "optB86b-vdW": -3.1}, "400 °C": {"r²SCAN": 4.3, "PBEsol": 2.5, "RPBE": 5.2, "optB86b-vdW": 3.8}, "800 °C": {"r²SCAN": 7.3, "PBEsol": 6.2, "RPBE": 7.8, "optB86b-vdW": 7.0}}}, "the lowest form, in r²SCAN": {"form": "The guest is on a site of Pd, 0.06 Å from its centre. Empty site: Pd (2.9 Å from the guest).", "guest's nearest atoms' distances, Å": {"Si": [2.37, 2.42, 2.42, 2.43], "Pd": [2.85, 2.85, 2.87, 2.87, 2.89, 2.89, 3.01]}, "guest's Bader charge, e": -1.27, "guest's Bader volume, Å³": 19.6, "guest's moment, μB": 0.0, "relaxation volume, Å³": -5.3, "atoms around the guest (x y z from it, Å)": "Si -1.52 -1.82 0.00; Si 1.74 -0.03 -1.68; Si 1.74 -0.03 1.68; Si -1.51 1.90 0.00; Pd -2.23 0.05 1.78; Pd -2.23 0.05 -1.78; Pd 0.66 -2.24 1.66; Pd 0.66 -2.24 -1.67; Pd 0.46 2.25 1.75; Pd 0.46 2.25 -1.75; Pd 2.60 1.51 0.00; Pd 0.00 0.02 3.47; Pd 0.00 0.02 -3.47"}, "the highest saddle, in r²SCAN": {"on a hop in which": "an atom of Pd moves 2.68 Å", "that atom's nearest atoms' distances, Å": {"Si": [2.32, 2.34, 2.64], "Pd": [2.77, 2.81, 2.81], "Pt": [2.84]}, "guest's nearest atoms' distances, Å": {"Si": [2.51, 2.52, 2.52, 2.67, 2.7], "Pd": [2.84, 2.85, 2.85, 2.85, 2.88, 2.89]}, "guest's Bader charge, e": -0.73, "guest's Bader volume, Å³": 18.7, "guest's moment, μB": 0.0, "relaxation volume, Å³": -2.1, "atoms around the guest (x y z from it, Å)": "Si -2.51 0.01 -0.05; Si 0.65 1.98 1.41; Si 0.66 -1.94 1.47; Si 0.70 -1.82 -1.83; Si 0.69 1.85 -1.83; Pd 1.22 0.05 2.57; Pd -1.69 -1.46 1.77; Pd 2.21 0.02 -1.80; Pd -1.68 1.48 1.76; Pd -1.67 -1.47 -1.83; Pd -1.67 1.49 -1.82; Pd 2.66 -2.14 -0.02; Pd 2.68 2.17 -0.02"}, "path": {"about": "Energies here are r²SCAN's with the quicker settings, over form A, which is the lowest with the final ones. These hops can be repeated without end, and each round advances the guest by 3.51 Å along [0 0 1] on average.", "forms": {"A": {"energy, eV": 0.0, "form": "The guest is on a site of Pd, 0.06 Å from its centre. Empty site: Pd (2.9 Å from the guest)."}, "B": {"energy, eV": 0.04, "form": "The guest is on a site of Pd, 0.05 Å from its centre. Empty site: Pd (2.8 Å from the guest)."}, "C": {"energy, eV": 0.02, "form": "The guest is on a site of Pd, 0.08 Å from its centre. Empty site: Pd (2.7 Å from the guest)."}, "D": {"energy, eV": 0.3, "form": "The guest is on a site of Pd, 0.13 Å from its centre. Empty site: Pd (2.7 Å from the guest)."}, "E": {"energy, eV": 0.22, "form": "The guest is on a site of Pd, 0.07 Å from its centre. Empty site: Pd (3.4 Å from the guest)."}, "F": {"energy, eV": 0.19, "form": "The guest is on a site of Pd, 0.27 Å from its centre. Empty site: Pd (2.6 Å from the guest)."}, "G": {"energy, eV": 0.28, "form": "The guest is on a site of Pd, 0.19 Å from its centre. Empty site: Pd (3.3 Å from the guest)."}}, "hops": [{"from": "A", "to": "B", "in which": "an atom of Pd moves 2.59 Å", "top, eV": 1.01}, {"from": "B", "to": "C", "in which": "an atom of Pd moves 3.33 Å", "top, eV": 0.9}, {"from": "C", "to": "D", "in which": "the guest moves 2.63 Å", "top, eV": 1.05}, {"from": "D", "to": "E", "in which": "an atom of Pd moves 2.68 Å", "top, eV": 1.08}, {"from": "E", "to": "F", "in which": "an atom of Pd moves 2.6 Å", "top, eV": 1.06}, {"from": "F", "to": "G", "in which": "an atom of Pd moves 2.65 Å", "top, eV": 1.07}, {"from": "G", "to": "F", "in which": "an atom of Pd moves 2.65 Å", "top, eV": 1.07}, {"from": "F", "to": "E", "in which": "an atom of Pd moves 2.6 Å", "top, eV": 1.06}, {"from": "E", "to": "D", "in which": "an atom of Pd moves 2.68 Å", "top, eV": 1.08}, {"from": "D", "to": "C", "in which": "the guest moves 2.63 Å", "top, eV": 1.05}, {"from": "C", "to": "B", "in which": "an atom of Pd moves 3.33 Å", "top, eV": 0.9}, {"from": "B", "to": "A", "in which": "an atom of Pd moves 2.59 Å", "top, eV": 1.01}]}, "run_times": ["r²SCAN relaxation of the perfect supercell, in our DFT code (108 atoms): 83 s on 16 vCPUs (AMD EPYC).", "r²SCAN single points at the full cutoff, on the fine mesh with a search for lower electronic states, and on the coarse mesh, in our DFT code, 11 runs (107 to 108 atoms): 34 to 45 s each on one H100.", "single points in PBEsol, RPBE, optB86b-vdW, in our DFT code, 4 runs (107 to 108 atoms): 10 to 54 s each on one H100.", "relaxations of a reference crystal or molecule in each functional, in our DFT code, 8 runs (1 to 9 atoms): 6 to 138 s each on 8 vCPUs (AMD EPYC, Intel Xeon 6975P-C).", "a search for forms and paths with the learned potential PET-OMat-S 1.0, which only proposes structures (107 atoms): 946 s on 8 vCPUs (Intel Xeon).", "a stretch of the search for the lowest path, which is many r²SCAN relaxations and elastic bands, in our DFT code (107 atoms): 263 s on one H100.", "a search for single sites' forms with the learned potential PET-OMat-S 1.0, which only proposes structures, 2 runs (107 to 108 atoms): 133 to 696 s each on 4 vCPUs (AMD EPYC, Intel Xeon).", "r²SCAN relaxations of one site, in our DFT code, 2 runs (107 to 108 atoms): 200 to 579 s each on 8 vCPUs (Intel Xeon, Intel Xeon 6975P-C)."]}